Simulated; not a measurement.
{"formula": "Pt6AlSn", "space_group": "P4/mmm", "property": "electric field gradients and quadrupole couplings", "method": {"name": "r²SCAN", "program": "dft", "known_error": "These runs use's own PAW data, which differ from the ground state's."}, "notes": ["The gradients are for atoms at rest. Vzz is the tensor's principal value of largest size. A coupling is the size of eQVzz/h, for the isotope's tabulated quadrupole moment Q (Stone, IAEA, INDC(NDS)-0833, 2021). A site's number counts its element's sites in the structure's order.", "Spin–orbit coupling is left out, which can move the gradients at and beside Pt and Sn. In our tests it moved some heavy elements' by next to nothing, and Bi's in Bi₂Se₃ by over half."], "caution": "Some of these results are doubtful; see the notes after them.", "values": {"sites": {"Pt1": {"Vzz_1e21_V_per_m2": -9.51, "asymmetry": 0.0, "Vzz_axis": "along c"}, "Pt2": {"Vzz_1e21_V_per_m2": -16.8, "asymmetry": 0.0, "Vzz_axis": "along c"}, "Pt3": {"Vzz_1e21_V_per_m2": -13.2, "asymmetry": 0.06, "Vzz_axis": "at right angles to c"}, "Al": {"Vzz_1e21_V_per_m2": -0.34, "asymmetry": 0.0, "isotope": "27Al", "quadrupole_coupling_size_MHz": 1.21, "highest_NQR_line_MHz": 0.362}, "Sn": {"Vzz_1e21_V_per_m2": 3.05, "asymmetry": 0.0}}}, "structure": {"cell": {"a": 3.955, "c": 7.932}, "sites": [["Pt", "1a", 0, 0, 0], ["Pt", "1b", 0, 0, 0.5], ["Pt", "4i", 0, 0.5, 0.2383], ["Al", "1c", 0.5, 0.5, 0], ["Sn", "1d", 0.5, 0.5, 0.5]], "relaxed_in": "r²SCAN", "starting_structure": "a calculated one from the Alexandria database"}, "ground_state": {"method": "r²SCAN", "program": "dft", "energy_above_hull_meV_per_atom": 1, "magnetic_order": "none"}, "notes_on_the_results": {"notes": ["By Löwdin's projections in the DFT code, Pt1's d orbitals hold 8.95 electrons, and dxy + dx²−y² − (dxz + dyz)/2 − dz² is +0.06, with z along the axis of Vzz; Pt2's d orbitals hold 9.06 electrons, and dxy + dx²−y² − (dxz + dyz)/2 − dz² is +0.02, with z along the axis of Vzz; Pt3's d orbitals hold 9.01 electrons, and dxy + dx²−y² − (dxz + dyz)/2 − dz² is +0.05, with z along the axis of Vzz. These counts move charge from anions to cations, so they compare only between sites with like neighbours, and to about 0.03 electron. A positive imbalance makes Vzz more positive, but uneven p orbitals, which aren't counted, often outweigh it.", "The gradient at Pt1, Pt2 and Pt3 is what is left of large parts that cancel.", "At Al and Sn, a coarser mesh of k-points may change the gradient by up to a quarter, or by 0.04 × 10²¹ V/m² where it is small.", "We haven't compared a gradient at Pt1, Pt2 and Pt3 with measurement, so the known error doesn't cover it."]}, "run_times": {"this_property": ["r²SCAN single point with electric field gradients (8 atoms, 3,150 k-points): 84 s on 4 vCPUs (Intel Xeon).", "r²SCAN single point with electric field gradients on a coarser k-mesh as a check (8 atoms, 1,536 k-points): 88 s on 4 vCPUs (Intel Xeon).", "r²SCAN single point (8 atoms, 810 k-points): 24 s on 4 vCPUs (AMD EPYC).", "Together these used 13 vCPU-minutes."]}}